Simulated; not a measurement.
{"material": "amorphous Hf₅₃Al₃₉Ta₈ oxide", "family": "amorphous high-κ oxides", "design": {"base": "Hf", "second": "Ta", "second_percent": 8, "third": "Al", "third_percent": 39, "fourth": null, "fourth_percent": 0, "nitrogen": 0}, "nominal_atomic_percent": {"Al": 13.71, "Hf": 18.63, "O": 64.85, "Ta": 2.81}, "method": "One cell of this glass, which learned potentials quenched from the melt and DFT then relaxed. One cell's values scatter about the glass's. Springs kept the hot anions from pairing. So fast a quench leaves more disorder than a real glass has, and the composition may really crystallise or unmix. VASP then calculated the cells in r²SCAN+rVV10 at one k-point, without spin. A cell counts as relaxed if no force is over 0.15 eV/Å. A learned potential proposes how the ions follow a strain or a field, and directions in which it slides are pinned. That can leave one cell's modulus a fifth too high. The moduli are Voigt's averages, an upper bound. Neighbours are counted within 1.32 times the cation's usual distance to its three nearest anions, and their means are over the cations. The mean bond length averages each kind of bond's median. The formation energy is from the elements' crystals and molecules, whose runs had their own cutoff and k-meshes, with no correction. The electrons' responses are plain r²SCAN's. The spectrum is of independent electrons on a finer mesh, with the empty bands raised by HSE06's shift. Tauc's line is fitted where α is 30,000 to 200,000 per cm, and no gap is given where it ends well below the cells' lowest transitions. The index is at 633 nm, from ε∞ in a finite field, with that spectrum's dispersion.", "check_against_measurements": {"summary": "Against measurements on dense films and bulk glasses of oxides and oxynitrides, this method's mean error, and its root-mean-square error in a change, were: density 1% low and 5% (45 cases); Young's modulus 18% low and 21% (29 cases); index 1% high and 3% (34 cases); dielectric constant κ 3% low and 37% (76 cases); Tauc gap 13% low and 23% (31 cases, and 1 with no value). Over amorphous materials of all sorts, they were 1% high and 2% for 50 bond lengths, and 1% high and 13% for 53 coordination numbers. No formation energy or thermal conductivity was compared.", "properties": {"density": {"bar": "met", "least_change_taken_as_resolved": "12%"}, "Young's modulus": {"bar": "missed, with an error in a change of 21% (23% among films), against a bar of 11% and 64% for predicting no change", "least_change_taken_as_resolved": "26%"}, "refractive index": {"bar": "missed, with an error in a change of 4.1% among films, against a bar of 3.5% and 19% for predicting no change", "least_change_taken_as_resolved": "7%"}, "dielectric constant κ": {"bar": "missed, with an error in a change of 37% (45% among films), against a bar of 15% and 90% for predicting no change", "least_change_taken_as_resolved": "57%"}, "Tauc gap": {"bar": "missed, with an error in a change of 23%, against a bar of 9% and 39% for predicting no change", "least_change_taken_as_resolved": "26%"}, "mean bond length": {"bar": "missed, with an error in a change of 2.7% among films, against a bar of 2% and 22% for predicting no change", "least_change_taken_as_resolved": "4%"}, "mean coordination number": {"bar": "missed, with an error in a change of 13% (15% among films), against a bar of 10% and 69% for predicting no change", "least_change_taken_as_resolved": "17%"}}}, "atoms_in_the_cell": {"Al": 13, "Hf": 18, "O": 63, "Ta": 3}, "density_g_per_cm3": 6.996, "youngs_modulus_gpa": 125.656, "mean_coordination": 5.441, "mean_bond_length_angstrom": 1.996, "formation_energy_ev_per_atom": -3.433, "static_dielectric_constant": 14.131, "refractive_index": 1.927, "tauc_gap_ev": 5.25, "bulk_modulus_gpa": 116.779, "shear_modulus_gpa": 47.573, "electronic_dielectric_constant": 3.613, "hse06_gap_between_levels_at_gamma_ev": 5.159, "failures": [], "structure_from_the_learned_potential": {"cubic_cell_side_angstrom": 10.701, "positions_angstrom": {"Al": [[5.746, 3.982, 10.547], [1.048, 3.472, 7.199], [3.278, 2.284, 10.632], [9.638, 4.951, 5.705], [1.824, 5.585, 4.864], [5.146, 5.966, 5.532], [0.289, 8.428, 3.535], [9.023, 2.205, 4.365], [5.447, 6.912, 1.162], [9.158, 3.988, 1.348], [3.925, 4.358, 8.159], [10.263, 9.875, 0.694], [5.83, 2.032, 4.989]], "Hf": [[4.852, 9.919, 0.382], [9.324, 4.659, 9.163], [4.972, 9.986, 7.011], [4.14, 4.062, 2.823], [6.938, 5.79, 7.736], [3.559, 7.654, 8.971], [0.938, 2.779, 3.077], [8.77, 0.054, 7.476], [7.489, 8.416, 9.286], [8.394, 7.602, 4.827], [1.839, 10.502, 8.618], [0.356, 0.196, 5.342], [8.691, 6.977, 1.217], [2.294, 10.658, 2.403], [7.559, 1.002, 0.187], [3.109, 1.875, 5.81], [2.785, 8.291, 5.358], [0.065, 1.925, 10.524]], "O": [[10.138, 3.611, 4.54], [5.061, 1.277, 6.471], [2.203, 4.305, 3.736], [4.308, 7.937, 0.187], [6.644, 6.857, 5.941], [5.2, 4.904, 7.004], [4.306, 3.395, 9.607], [3.983, 9.59, 2.342], [9.442, 7.526, 2.993], [6.922, 4.641, 9.406], [9.073, 1.026, 5.766], [8.495, 6.657, 8.777], [6.256, 2.385, 0.283], [6.417, 10.373, 1.636], [6.946, 7.343, 0.316], [1.277, 7.971, 6.6], [4.369, 3.015, 4.711], [9.133, 8.643, 0.18], [0.406, 10.605, 10.052], [5.918, 0.672, 3.985], [9.978, 9.139, 4.891], [1.651, 8.472, 9.02], [7.804, 5.164, 1.875], [7.316, 9.153, 4.377], [6.565, 10.138, 9.939], [8.511, 2.928, 2.7], [0.673, 9.307, 1.956], [3.931, 8.188, 7.071], [8.64, 4.556, 7.18], [6.944, 9.767, 7.378], [9.38, 0.681, 0.998], [5.865, 3.126, 2.699], [4.573, 9.328, 5.007], [10.429, 1.225, 3.707], [5.57, 5.283, 3.971], [0.07, 3.268, 8.67], [0.224, 5.947, 8.644], [1.215, 1.348, 1.47], [0.163, 3.505, 1.411], [8.937, 3.078, 10.541], [9.678, 5.532, 0.342], [3.105, 3.193, 1.432], [3.576, 0.672, 0.647], [8.558, 1.055, 9.082], [3.433, 6.314, 5.259], [5.059, 5.181, 1.093], [2.413, 1.386, 3.869], [5.904, 7.378, 8.607], [1.076, 2.077, 6.076], [3.225, 5.799, 8.781], [9.619, 6.827, 6.281], [5.822, 7.721, 2.66], [2.744, 10.681, 6.631], [1.675, 9.637, 4.203], [8.36, 5.512, 4.498], [9.266, 8.903, 8.211], [0.188, 10.628, 7.371], [3.988, 9.979, 8.96], [7.367, 2.916, 4.961], [2.011, 1.729, 9.495], [0.77, 4.942, 6.166], [1.354, 7.099, 4.085], [2.834, 3.398, 7.195]], "Ta": [[10.627, 7.533, 7.815], [5.797, 9.602, 3.385], [7.178, 4.251, 3.458]]}}, "structure_relaxed_by_dft": {"cubic_cell_side_angstrom": 10.667, "positions_angstrom": {"Al": [[5.71, 3.967, 10.524], [1.036, 3.452, 7.175], [3.235, 2.28, 10.612], [9.599, 4.951, 5.68], [1.807, 5.568, 4.861], [5.12, 5.941, 5.518], [0.289, 8.393, 3.518], [9.007, 2.201, 4.333], [5.439, 6.899, 1.174], [9.117, 3.976, 1.34], [3.905, 4.335, 8.134], [10.234, 9.829, 0.692], [5.823, 2.04, 5.001]], "Hf": [[4.843, 9.897, 0.373], [9.278, 4.639, 9.132], [4.972, 9.943, 6.995], [4.117, 4.056, 2.825], [6.907, 5.776, 7.71], [3.577, 7.621, 8.952], [0.959, 2.771, 3.029], [8.77, 0.062, 7.445], [7.472, 8.407, 9.252], [8.37, 7.598, 4.819], [1.842, 10.462, 8.588], [0.371, 0.2, 5.303], [8.651, 6.952, 1.213], [2.293, 10.618, 2.381], [7.537, 1.012, 0.203], [3.105, 1.867, 5.79], [2.789, 8.266, 5.328], [0.031, 1.901, 10.47]], "O": [[10.109, 3.622, 4.499], [5.063, 1.268, 6.463], [2.192, 4.287, 3.74], [4.294, 7.916, 0.213], [6.609, 6.843, 5.924], [5.177, 4.874, 6.982], [4.261, 3.393, 9.596], [3.999, 9.557, 2.341], [9.407, 7.501, 2.987], [6.882, 4.626, 9.382], [9.053, 1.033, 5.733], [8.458, 6.641, 8.742], [6.183, 2.355, 0.276], [6.43, 10.354, 1.63], [6.916, 7.315, 0.298], [1.279, 7.945, 6.554], [4.363, 3.025, 4.718], [9.105, 8.604, 0.165], [0.42, 10.542, 10.022], [5.873, 0.706, 3.959], [9.954, 9.11, 4.876], [1.644, 8.424, 8.977], [7.764, 5.141, 1.856], [7.311, 9.183, 4.408], [6.547, 10.126, 9.902], [8.47, 2.907, 2.678], [0.677, 9.256, 1.944], [3.908, 8.166, 7.049], [8.591, 4.546, 7.149], [6.946, 9.732, 7.371], [9.356, 0.665, 1.0], [5.828, 3.11, 2.691], [4.588, 9.297, 5.001], [10.406, 1.227, 3.673], [5.537, 5.283, 3.946], [0.042, 3.24, 8.633], [0.221, 5.914, 8.628], [1.207, 1.321, 1.446], [0.149, 3.477, 1.368], [8.864, 3.056, 10.513], [9.637, 5.509, 0.337], [3.043, 3.171, 1.458], [3.548, 0.667, 0.647], [8.601, 1.027, 9.084], [3.415, 6.285, 5.254], [5.027, 5.17, 1.099], [2.409, 1.371, 3.857], [5.861, 7.377, 8.582], [1.07, 2.071, 6.043], [3.212, 5.778, 8.747], [9.591, 6.805, 6.255], [5.876, 7.699, 2.667], [2.748, 10.64, 6.607], [1.675, 9.604, 4.18], [8.319, 5.509, 4.475], [9.254, 8.876, 8.18], [0.198, 10.594, 7.339], [3.981, 9.938, 8.946], [7.357, 2.919, 4.948], [1.993, 1.721, 9.451], [0.759, 4.926, 6.16], [1.354, 7.069, 4.053], [2.817, 3.375, 7.179]], "Ta": [[10.62, 7.514, 7.805], [5.803, 9.596, 3.382], [7.147, 4.243, 3.45]]}}, "run_times": ["melt and quench on the learned potential PET-MAD-S 1.6 (with VASP's single points, to correct its pressure), 6 runs (96 to 99 atoms): 7,318 to 7,772 s each on 4 vCPUs (AMD EPYC).", "r²SCAN+rVV10 relaxation in VASP, 6 runs (96 to 99 atoms): 387 to 866 s each on 16 vCPUs (AMD EPYC, Intel Xeon).", "r²SCAN response to a field in VASP, 4 runs (97 to 99 atoms): 1,271 to 2,284 s each on 16 vCPUs (AMD EPYC).", "r²SCAN+rVV10 force constants in VASP, 4 runs (97 to 99 atoms): 523 to 654 s each on 16 vCPUs (AMD EPYC).", "r²SCAN+rVV10 elastic constants in VASP, 6 runs (96 to 99 atoms): 820 to 1,415 s each on 16 vCPUs (AMD EPYC, Intel Xeon).", "HSE06 levels in VASP, 4 runs (97 to 99 atoms): 183 to 294 s each on 16 vCPUs (AMD EPYC).", "r²SCAN optical spectrum in VASP, 4 runs (97 to 99 atoms): 553 to 834 s each on 16 vCPUs (AMD EPYC)."]}